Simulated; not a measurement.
{"formula": "C11H20PPd", "space_group": "P-1", "property": "refractive index and optical absorption", "method": {"name": "r²SCAN+rVV10 by independent particles, moved to HSE06's gap, without excitons, local fields, phonons or spin–orbit coupling", "program": "dft", "known_error": "In our tests on three crystals of molecules or rare-gas atoms the refractive index was 6 to 9% too high, partly because their relaxed cells are denser than the measured ones."}, "notes": ["The onsets rest on HSE06's gap, which is too narrow in such crystals, and leave out excitons, which lower a real edge and so take back much of that error, or reverse it. In our two tests, that gap lay 0.3 and 0.4 eV above the measured edge of absorption.", "Coordinates of k are in the reciprocal axes of the conventional cell.", "The remaining notes are on the crystal's structure and ground state.", "In a crystal of molecules, the gap in r²SCAN+rVV10 was typically 35 to 45% narrower than by G₀W₀ in our tests."], "values": {"refractive_index_at_long_wavelengths": 1.86, "electronic_permittivity": 3.45, "refractive_index_at_589_nm": 1.93, "refractive_index_at_589_nm_by_polarisation": {"at 50° from a": 1.76, "at 37° from b": 1.93, "at 41° from a": 2.08}, "birefringence_at_long_wavelengths": 0.235, "birefringence_at_589_nm": 0.312, "abbe_number": 14, "onset_of_direct_absorption_at_1_per_μm_eV": 3.41, "onset_above_band_gap_eV": 0.15, "onset_of_direct_absorption_at_10_per_μm_eV": 3.73, "direct_absorption_at_589_nm_per_μm": 0, "efficiency_of_an_ideal_solar_cell_0.5_μm_thick_by_direct_absorption_percent": 1.0}, "structure": {"cell": {"a": 8.194, "b": 8.303, "c": 9.5, "alpha": 87.48, "beta": 75.89, "gamma": 63.05}, "sites": [["Pd", "2i", 0.077, 0.0467, 0.0919], ["C", "2i", 0.0314, 0.38, 0.3184], ["C", "2i", 0.026, 0.2798, 0.964], ["C", "2i", 0.0699, 0.1651, 0.8378], ["C", "2i", 0.1018, 0.8007, 0.1974], ["C", "2i", 0.161, 0.6013, 0.5972], ["C", "2i", 0.1786, 0.6141, 0.9949], ["C", "2i", 0.2538, 0.6616, 0.0906], ["C", "2i", 0.2517, 0.0234, 0.4011], ["C", "2i", 0.4158, 0.1636, 0.1566], ["C", "2i", 0.4238, 0.8375, 0.3606], ["C", "2i", 0.4859, 0.2448, 0.2549], ["P", "2i", 0.1963, 0.1481, 0.24], ["H", "2i", 0.0173, 0.4672, 0.2277], ["H", "2i", 0.0952, 0.4228, 0.3882], ["H", "2i", 0.1098, 0.8259, 0.3056], ["H", "2i", 0.1206, 0.3291, 0.9841], ["H", "2i", 0.1266, 0.0085, 0.458], ["H", "2i", 0.1508, 0.6765, 0.4997], ["H", "2i", 0.2094, 0.0885, 0.7672], ["H", "2i", 0.2212, 0.6523, 0.6644], ["H", "2i", 0.2578, 0.5191, 0.8997], ["H", "2i", 0.2599, 0.4596, 0.5618], ["H", "2i", 0.2712, 0.1055, 0.4765], ["H", "2i", 0.4028, 0.6095, 0.0848], ["H", "2i", 0.3909, 0.2433, 0.0622], ["H", "2i", 0.3884, 0.3875, 0.2875], ["H", "2i", 0.3769, 0.7648, 0.8031], ["H", "2i", 0.4195, 0.7677, 0.2678], ["H", "2i", 0.4304, 0.7513, 0.4512], ["H", "2i", 0.4446, 0.1511, 0.6692], ["H", "2i", 0.5042, 0.1727, 0.3534], ["H", "2i", 0.4756, 0.973, 0.8874]], "relaxed_in": "r²SCAN+rVV10", "starting_structure": "a measured one from the Crystallography Open Database"}, "ground_state": {"method": "r²SCAN+rVV10", "program": "dft", "energy_above_hull_meV_per_atom": 128, "magnetic_order": "none"}, "notes_on_the_results": {"notes": ["Every transition is moved up by 0.86 eV, which makes the least direct gap 3.34 eV, as in HSE06. The band gap in HSE06 is 3.26 eV, and without phonons nothing is absorbed between the two.", "The transition across r²SCAN+rVV10's least direct gap, at the zone-boundary point k = (0, 0, 0.5), is forbidden or nearly so: its Kane energy 2|p|²/m is under 0.01 eV. The first transition at that point whose mean Kane energy is 1 eV or more lies 0.37 eV higher.", "Some polarisation reaches 1 per μm at 3.39 eV, and at 4.67 eV all of them do, a spread of 1.28 eV. The first polarisation lies at 32° from c and the last at 9° from c, 36° apart. In between, the strongest absorption falls back to 0.00 per μm, at 3.60 eV.", "Up to 10 eV, the mean ε₂, smoothed by 0.1 eV, has 5 peaks, of which the lowest in energy and the most prominent are 4.4 at 3.8 eV, 2.8 at 4.2 eV, 1.8 at 4.7 eV and 2.2 at 5.9 eV.", "The remaining notes are on the crystal's structure and ground state.", "Its volume ends 5% smaller than in the measured structure from which it began. The calculation leaves out thermal and zero-point expansion."]}, "run_times": {"this_property": ["HSE06 single point with band energies (66 atoms, 18 k-points, bands at 6 k-points): 24 s on 32 vCPUs (AMD EPYC).", "r²SCAN+rVV10 single point with independent-particle optics (66 atoms, 48 k-points, 242 bands, k·p interpolation between the k-points): 71 s on 16 vCPUs (AMD EPYC).", "r²SCAN+rVV10 single point with independent-particle optics (66 atoms, 48 k-points, 1 k-point for the optics, 93 empty bands): 36 s on 16 vCPUs (AMD EPYC).", "Together these used 41 vCPU-minutes."]}}